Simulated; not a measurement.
{"formula": "YGaS3", "space_group": "Ama2", "property": "spontaneous polarisation and its reversal", "method": {"name": "r²SCAN+rVV10, by the Berry phase along a path from a relaxed non-polar structure, at 0 K", "program": "The DFT code, with our own scripts for that structure, the path, the branch and the barrier", "known_error": "The error of these figures isn't known, since our tests against measurement counted no such run."}, "notes": ["Of three far references that were found, DFT was given only the one that a learned potential, PET-OMat, chose after relaxing each itself. No value here is the potential's.", "References were sought only in the crystal's primitive cell. An antipolar order that needs a larger cell wasn't tried, and could lie far lower, even below the crystal.", "The search can miss a real ferroelectric, as in our tests it did NaNO₂, which reverses by turning its groups.", "The remaining notes are on the crystal's structure and ground state.", "The gap in r²SCAN+rVV10 is typically 20 to 30% too narrow, by our tests."], "caution": "Some of these results are doubtful; see the notes after them.", "structure": {"cell": {"a": 3.861, "b": 20.722, "c": 6.328}, "sites": [["Y", "4b", 0.25, 0.1698, 0], ["Ga", "4b", 0.25, 0.3834, 0.0646], ["S", "4b", 0.25, 0.0713, 0.7063], ["S", "4b", 0.25, 0.2822, 0.2301], ["S", "4b", 0.25, 0.39, 0.7133]], "relaxed_in": "r²SCAN+rVV10", "starting_structure": "a calculated one from the Alexandria database"}, "values": {"spontaneous_polarisation_μC_per_cm2": null, "switching_barrier_upper_bound_meV_per_atom": null, "polar_well_depth_upper_bound_meV_per_atom": null, "ideal_switching_field_upper_bound_MV_per_cm": null}, "ground_state": {"method": "r²SCAN+rVV10", "program": "dft", "energy_above_hull_meV_per_atom": 63, "magnetic_order": "none"}, "notes_on_the_results": {"notes": ["This run failed a check, so its figures are only in these notes, as calculated, and aren't given as values. The route that was found is so long and so high that it says little of the crystal's own polarisation.", "The polarisation came out as 31.8 μC/cm², along +c. The polarisation is the change from the reference, a non-polar structure halfway to the reversed crystal, on the one branch that the Berry phase follows over 11 points of a path from there to the crystal, which are interpolated and not relaxed. It is the charge that this route carries, and one that moves other atoms, or turns whole molecules, can give another size or the opposite sign.", "Relaxed with its symmetry held, the reference has space group C2/c, and came out 237 meV per atom above the crystal.", "With its own axes and origin, it has a = 6.646 Å, b = 18.726 Å, c = 3.941 Å and beta = 104.29°, with Y at 4e (0, 0.6358, 0.25), Ga at 4e (0, 0.8426, 0.25), S at 4c (0.25, 0.25, 0) and S at 8f (0.2382, 0.086, 0.6237).", "From the reference to the crystal, the crystal's sites move along the polarisation by Y +0.21, Ga +0.62, S1 +0.01, S2 +0.09 and S3 −0.10 Å, measured from the mean of the S atoms. The largest shift in any direction is 1.42 Å, of Ga.", "Barrier to reversal: at most 282 meV per atom, at 55% of the way from the crystal to the reference. The points between the two are interpolated and not relaxed, so the hump may be far smaller or absent on a better path, and another route could be easier. Without the hump, the barrier would be the reference's own height.", "Ideal switching field: at most 176 MV/cm, from the path's steepest slope of the energy against the polarisation, with the whole crystal turning over at once. Real crystals switch at far lower fields, by moving the walls between domains, if they don't break down first.", "The path has a gap at every point that was calculated, and the reference's is 0.49 eV.", "The search found only far references, which take a large shear, or a shift of over 1.2 Å for some atom or 0.56 Å as a root mean square. A real crystal may well not switch by so long a route."]}, "run_times": {"this_property": ["The learned potential PET-OMat, screening of polarisation-switching paths (10 atoms, 3 paths): 13 s on 4 vCPUs (Intel Xeon).", "r²SCAN+rVV10 relaxation, 3 runs (10 atoms): from 9 s (36 k-points, 13 steps) to 11 s (105 k-points, 6 steps) on 16 vCPUs (AMD EPYC), summing to 30 s.", "r²SCAN+rVV10 single point with band energies (10 atoms, 108 k-points, bands at 195 k-points): 12 s on 16 vCPUs (AMD EPYC).", "r²SCAN+rVV10 single point with band energies, 2 runs (10 atoms, 108 k-points): 10 s (bands at 10 k-points) and 13 s (bands at 20 k-points) on 4 vCPUs (AMD EPYC).", "r²SCAN+rVV10 single point with Berry-phase polarisation, 11 runs (10 atoms, 360 k-points): 12 to 20 s each on 16 vCPUs, summing to 3.0 min.", "Together these used 61 vCPU-minutes."]}}